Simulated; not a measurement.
{"material": "amorphous Ag₁₉Se₈₁", "nominal_atomic_percent": {"Ag": 19.0, "Se": 81.0}, "how_its_cells_were_made": "The learned potential PET-MAD-S 1.6 cooled 6 melts of about 100 atoms (starting temperature 700 to 800 K) at 5.4 to 6.2 K/ps, under 1 GPa and with its pressure corrected to DFT's, to 45% of their starting temperature, and then to 300 K in a few ps. VASP, in r²SCAN+rVV10 without spin, then relaxed each glass's atoms and volume at 0 K. The melts were cooled under a load, which was chosen to bring six trial glasses near their measured densities. So fast a quench leaves more disorder than a real glass has, and the composition may really crystallise or unmix.", "cell": "Number 1 of 6. One cell's values scatter about the glass's.", "atoms_in_the_cell": {"Ag": 20, "Se": 84}, "structure": {"method": "A learned potential's quench, last relaxed in r²SCAN+rVV10 by our DFT code.", "cubic_cell_side_angstrom": 13.991, "positions_angstrom": {"Ag": [[12.24, 4.99, 7.92], [9.23, 2.43, 8.3], [11.06, 3.65, 12.9], [6.6, 1.98, 4.84], [13.39, 5.82, 4.25], [9.9, 11.51, 9.05], [0.41, 1.25, 11.96], [3.68, 5.44, 7.49], [6.28, 5.81, 10.94], [2.86, 5.97, 12.59], [10.6, 5.29, 1.37], [6.59, 3.61, 8.98], [2.09, 2.34, 5.17], [4.86, 3.58, 1.18], [13.88, 0.4, 0.74], [8.75, 8.36, 6.63], [1.42, 2.4, 8.02], [10.74, 9.94, 3.88], [0.98, 3.01, 1.29], [5.38, 9.13, 13.02]], "Se": [[0.19, 6.28, 9.26], [8.68, 13.94, 8.83], [1.35, 9.63, 7.61], [13.32, 1.63, 9.59], [6.74, 13.41, 7.72], [11.6, 1.33, 13.96], [6.27, 1.73, 2.23], [13.39, 13.18, 6.75], [7.43, 9.5, 4.65], [11.41, 3.09, 9.61], [3.47, 8.96, 6.65], [8.53, 3.87, 12.54], [4.25, 2.5, 7.96], [7.83, 9.95, 8.39], [10.61, 7.79, 10.22], [0.75, 9.26, 3.38], [4.97, 8.93, 10.3], [13.22, 4.72, 12.01], [12.28, 8.53, 1.25], [4.01, 6.79, 10.07], [11.35, 0.06, 11.95], [12.97, 11.91, 1.41], [7.61, 12.22, 2.05], [7.21, 7.12, 13.3], [7.0, 4.66, 5.39], [2.11, 6.05, 5.43], [7.31, 8.44, 10.12], [10.21, 10.58, 12.93], [8.65, 4.7, 10.35], [6.38, 5.98, 1.2], [1.66, 9.6, 10.74], [6.32, 5.68, 7.42], [4.07, 2.45, 11.24], [3.47, 1.0, 0.19], [4.64, 10.91, 2.88], [4.86, 12.7, 12.28], [13.79, 6.8, 0.89], [12.92, 8.43, 4.65], [13.97, 6.95, 12.48], [7.38, 13.41, 5.35], [7.57, 1.59, 12.41], [3.21, 8.19, 13.97], [1.14, 1.01, 3.01], [6.6, 11.2, 12.11], [10.4, 7.02, 8.07], [9.73, 13.39, 5.51], [9.55, 13.39, 1.44], [4.33, 8.62, 2.92], [1.18, 3.66, 12.77], [1.88, 13.53, 13.2], [4.35, 1.23, 6.01], [8.79, 8.68, 2.52], [3.42, 11.97, 4.63], [4.85, 4.19, 12.55], [11.21, 12.61, 2.96], [0.5, 11.58, 3.21], [0.06, 7.76, 7.14], [3.96, 12.59, 10.04], [1.89, 4.65, 9.33], [12.12, 2.29, 5.75], [9.49, 12.67, 11.95], [1.47, 9.52, 13.14], [12.58, 13.38, 8.97], [10.87, 5.08, 5.45], [9.54, 6.79, 4.78], [12.07, 2.01, 3.37], [1.75, 11.92, 10.3], [8.18, 4.82, 2.26], [8.82, 3.26, 5.85], [12.32, 10.38, 11.97], [10.47, 11.29, 6.21], [10.24, 7.67, 0.4], [1.54, 0.06, 6.84], [13.96, 3.74, 6.0], [6.27, 1.52, 10.51], [12.64, 4.09, 2.31], [5.71, 7.92, 4.8], [2.74, 4.89, 1.94], [11.84, 9.83, 9.74], [4.43, 11.08, 6.57], [3.41, 4.53, 4.16], [8.39, 2.54, 1.6], [7.6, 10.16, 0.91], [3.37, 0.33, 2.42]]}}, "density": {"method": "The volume that VASP's r²SCAN+rVV10 gave after the learned potential's quench.", "known_error": "It was about 4% under the measured density in 32 chalcogenide glasses and films.", "g_per_cm3": 5.33}, "thermal_conductivity": {"method": "Calculated by the harmonic theory of Allen and Feldman, in r²SCAN+rVV10 without spin, by our plane-wave PAW DFT code. That relaxed the cell's atoms again at its volume, to 0.003 eV/Å, and found its force constants by perturbation theory, at 420 eV and Γ. They were interpolated to 4×4×4 wavevectors. The long-ranged forces of the Born charges are left out in this cell, where the filled and empty levels at that k-point, which may be a defect's, lie within 0.5 eV, and the levels there are smeared by 0.05 eV. A mode's diffusivity sums its couplings to the others by the heat flux, and we gave that sum's delta function a Gaussian's standard deviation of 0.32 meV, which is four spacings of the lower half of the modes. The modes have Bose–Einstein statistics, and the structure is frozen at every temperature. Anharmonicity, the long free paths of sound waves, any electrons' heat and a film's interfaces are left out.", "known_error": "It usually reads low, and it failed its check on changes. For about 35 chalcogenide glasses and films at room temperature, it gave a median of about 0.75 of the measured value, and 0.6 to 1.15 for eight in ten. Most bulk selenides read about 0.7, as did Ge₂Sb₂Te₅, the best-measured film, while one laboratory's films and two Te-rich glasses mostly read high. It followed the changes among bulk Ge–Ga–Se glasses, but among like tellurides it did worse than assuming none. Other temperatures are unchecked, and many such glasses soften or crystallise below 600 K.", "at_300_k_w_per_m_k": 0.166, "along_x_y_and_z_at_300_k_w_per_m_k": [0.181, 0.155, 0.163], "by_temperature_w_per_m_k": {"100 K": 0.155, "150 K": 0.162, "200 K": 0.164, "250 K": 0.166, "300 K": 0.166, "400 K": 0.167, "500 K": 0.168, "600 K": 0.168}}, "run_times": ["r²SCAN+rVV10 relaxation, perturbation theory and Allen–Feldman sums in our DFT code (104 atoms): 3,890 s on 16 vCPUs (AMD EPYC)."]}